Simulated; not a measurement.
{"formula": "Fe2RuI8", "space_group": "C2/m", "property": "magnetic ground state among collinear orders", "method": {"name": "r²SCAN+U+rVV10 (U = 2.5 eV on Fe)", "program": "dft", "known_error": "On oxides and halides with a U in our tests, it told rightly whether a magnet has a net moment or is an antiferromagnet in 158 of 184, missed measured ordered moments by 0.3 μB on average, and gave an order to 10 of 11 that really have none. Its competing phases and elements may have used any of our builds. Put on one zero, their energies agreed within 0.13 meV per atom in nine of ten, but about one magnetic run in fifty ended in another state."}, "notes": ["The moments are spins alone, and a site's is that within a sphere whose radius is about 0.4 of its atom's shortest bond. That holds only a third to three quarters of a 4d or 5d ion's spin.", "A label such as I1 counts that element's sites, in the structure's order.", "The values with spin–orbit coupling rest on a further run, with no atom moved and the spins started along c. All the others leave it out.", "The magnetic orders were compared without spin–orbit coupling, which is strong on Ru, and can change which is lowest."], "caution": "Some of these results are doubtful; see the notes after them.", "structure": {"cell": {"a": 14.138, "b": 8.467, "c": 6.591, "beta": 89.82}, "sites": [["Fe", "4i", 0.1606, 0, 0.3856], ["Ru", "2a", 0, 0, 0], ["I", "4i", 0.1632, 0, 0.7823], ["I", "4i", 0.3347, 0, 0.3006], ["I", "8j", 0.0727, 0.2377, 0.2314]], "relaxed_in": "r²SCAN+U+rVV10 (U = 2.5 eV on Fe)", "starting_structure": "a calculated one from the Alexandria database"}, "values": {"magnetic_order": "antiferromagnetic", "kind_of_order_is_decided_in_this_method": true, "net_moment_μB_per_formula_unit": 0.0, "site_moments_μB": {"Fe": [3.7, -3.7], "Ru": [0.48, -0.48], "I1": [0.1, -0.1], "I2": [0.11, -0.11], "I3": [0.11, -0.11]}, "with_spin_orbit": {"sizes_of_spin_moments_μB": {"Fe": 3.68, "Ru": 0.48}}, "without_it_on_the_same_k_points": {"sizes_of_spin_moments_μB": {"Fe": 3.7, "Ru": 0.48}}, "list_of_orders": [{"order": "the ground state's order (spins opposed in none of the Fe–Ru pairs at 4.64 Å and all of the Fe–Fe pairs at 5.16 Å)", "energy_meV_per_magnetic_atom": -12.4}, {"order": "spins opposed in none of the Fe–Ru pairs at 4.64 Å and half of the Fe–Fe pairs at 5.16 Å", "energy_meV_per_magnetic_atom": -7.0}, {"order": "spins opposed in all of the Fe–Ru pairs at 4.64 Å and none of the Fe–Fe pairs at 5.16 Å (0.2 μB on Ru)", "energy_meV_per_magnetic_atom": -2.8}, {"order": "parallel spins", "energy_meV_per_magnetic_atom": 0}]}, "ground_state": {"method": "r²SCAN+U+rVV10", "program": "dft", "energy_above_hull_meV_per_atom": 101}, "notes_on_the_results": {"notes": ["By their coarse meshes of k-points, the list's energies can be several meV off.", "Spins are parallel out to 4.78 Å, and opposed in all of the Fe–Fe pairs at 5.16 Å and in none at 6.59 Å. The spins form alternating (010) layers, 4.2 Å apart.", "This is the lowest state found from 24 collinear starts. The list's distances and energies, per Fe or Ru atom, are from rougher runs with fewer k-points, on the structure relaxed from parallel spins. With the two compared states relaxed and with the full k-points, this state lies 13.1 meV per Fe or Ru atom below parallel spins. The list leaves out further states, from +0.8 up.", "The electrons with a U may settle in several states, and this is the lowest that a search found in this cell.", "The ground state's band edges weren't searched for again with spin–orbit coupling, so its gap with that may be too wide.", "The crystal has moments on Ru, which has no U, and in our tests on such compounds the gap in r²SCAN+U+rVV10 was typically a third of HSE06's."]}}